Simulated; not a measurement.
{"material": "amorphous Ga₂₆Ge₂₀Se₅₄", "nominal_atomic_percent": {"Ga": 26.0, "Ge": 20.0, "Se": 54.0}, "how_its_cells_were_made": "A learned potential (a NEP) cooled 6 melts of about 100 atoms (starting temperature 1200 K) at 0.7 K/ps, under 0.3 GPa, and another, PET-MAD, annealed them. VASP, in r²SCAN+rVV10 without spin, then relaxed each glass's atoms and volume at 0 K. The melts were cooled under a load, which was chosen to bring six trial glasses near their measured densities. So fast a quench leaves more disorder than a real glass has, and the composition may really crystallise or unmix.", "cells": 6, "density": {"method": "The volume that VASP's r²SCAN+rVV10 gave after the learned potential's quench.", "known_error": "It was about 4% under the measured density in 32 chalcogenide glasses and films.", "g_per_cm3": 4.8}, "thermal_conductivity": {"method": "Calculated by the harmonic theory of Allen and Feldman, in r²SCAN+rVV10 without spin, by our plane-wave PAW DFT code. That relaxed each cell's atoms again at its volume, to 0.003 eV/Å, and found its force constants by perturbation theory, at 420 eV and Γ. They were interpolated to 4×4×4 wavevectors, with the long-ranged forces of the Born charges. A mode's diffusivity sums its couplings to the others by the heat flux, and we gave that sum's delta function a Gaussian's standard deviation of 0.45 to 0.48 meV, which is four spacings of the lower half of the modes. The modes have Bose–Einstein statistics, and the structure is frozen at every temperature. Anharmonicity, the long free paths of sound waves, any electrons' heat and a film's interfaces are left out.", "known_error": "It usually reads low, and it failed its check on changes. For about 35 chalcogenide glasses and films at room temperature, it gave a median of about 0.75 of the measured value, and 0.6 to 1.15 for eight in ten. Most bulk selenides read about 0.7, as did Ge₂Sb₂Te₅, the best-measured film, while one laboratory's films and two Te-rich glasses mostly read high. It followed the changes among bulk Ge–Ga–Se glasses, but among like tellurides it did worse than assuming none. Other temperatures are unchecked, and many such glasses soften or crystallise below 600 K.", "numerical_tests": "In tests on about ten chalcogenide cells, another k-point moved the value at 300 K by up to 4%, and the recommended 500 eV by about 1% at most. Leaving out the Born charges' forces lowered it by 2 to 6%. VASP's force constants, with our own sum, gave 7% more in one cell. Twice the atoms moved GeSe₂'s by −1 ± 3%.", "at_300_k_w_per_m_k": 0.228, "its_standard_error_over_the_cells": 0.003, "by_cell_at_300_k_w_per_m_k": {"1": 0.235, "2": 0.239, "3": 0.219, "4": 0.218, "5": 0.229, "6": 0.23}, "thermal_diffusivity_at_300_k_mm2_per_s": 0.151, "by_temperature_w_per_m_k": {"100 K": 0.195, "150 K": 0.214, "200 K": 0.222, "250 K": 0.226, "300 K": 0.228, "400 K": 0.231, "500 K": 0.232, "600 K": 0.232}}, "minimum_thermal_conductivity": {"method": "Cahill and Pohl's formula, for comparison, with the speeds of sound from Voigt's averages of VASP's r²SCAN+rVV10 elastic constants. For those a learned potential proposed how the ions follow a strain.", "known_error": "It reads high. For about 35 chalcogenides, the value at 300 K was a median 1.3 times the measured one, and 1.1 to 2.1 for eight in ten. Such cells' Young's moduli average about 14% under the measured ones, so the speeds are probably a little low.", "longitudinal_and_transverse_speeds_km_per_s": [3.04, 1.69], "at_300_k_w_per_m_k": 0.4, "at_high_temperature_w_per_m_k": 0.41}, "thermodynamics": {"method": "Our harmonic sums over the same r²SCAN+rVV10 modes of our DFT code, at constant volume.", "known_error": "They weren't checked against measurements. They leave out anharmonicity, expansion, the glass transition and the configurational entropy.", "heat_capacity_j_per_g_k": {"100 K": 0.227, "150 K": 0.274, "200 K": 0.296, "250 K": 0.308, "300 K": 0.315, "400 K": 0.322, "500 K": 0.325, "600 K": 0.327}, "vibrational_entropy_at_300_k_j_per_k_and_mole_of_atoms": 38.7, "zero_point_energy_mev_per_atom": 27.4}, "vibrations": {"method": "Our sums over the same harmonic r²SCAN+rVV10 modes and Allen–Feldman diffusivities of our DFT code, with the cells pooled. A participation ratio is 1 where all atoms share a mode's energy equally.", "known_error": "They weren't checked against measurements. In four cells of various glasses, VASP's wavenumbers agreed within about 5 cm⁻¹ (root mean square). So small a cell describes the lowest band poorly, and overstates a localised mode's participation ratio.", "columns": ["per cent of the modes", "their mean diffusivity in mm²/s", "per cent of the conductivity at 300 K", "their mean participation ratio at Γ", "per cent of the infrared intensity at Γ, by the Born charges of every cell"], "by_wavenumber_per_cm": {"0 to 20": [0.7, 1.091, 5.5, 0.11, 0.1], "20 to 40": [5.2, 0.416, 15.1, 0.42, 1.0], "40 to 60": [8.9, 0.295, 18.2, 0.48, 2.3], "60 to 80": [11.4, 0.232, 18.3, 0.52, 2.9], "80 to 100": [10.8, 0.187, 13.9, 0.51, 3.2], "100 to 120": [8.0, 0.136, 7.5, 0.44, 3.7], "120 to 140": [4.8, 0.072, 2.3, 0.3, 3.8], "140 to 160": [4.7, 0.059, 1.8, 0.22, 7.0], "160 to 180": [7.2, 0.068, 3.3, 0.27, 9.8], "180 to 200": [7.8, 0.07, 3.6, 0.29, 13.3], "200 to 220": [7.4, 0.063, 3.0, 0.28, 15.1], "220 to 240": [7.2, 0.067, 3.0, 0.27, 13.8], "240 to 260": [6.5, 0.063, 2.5, 0.23, 11.3], "260 to 280": [5.8, 0.048, 1.7, 0.17, 8.8], "280 to 300": [2.8, 0.018, 0.3, 0.07, 3.1], "300 to 320": [0.7, 0.006, 0.0, 0.04, 0.8]}}, "dielectric_response": {"method": "Perturbation theory in r²SCAN+rVV10 by our DFT code, on one shifted k-point, with the ions' part from the harmonic modes at Γ. One soft mode can dominate that part in a cell, so these are medians over every cell.", "known_error": "These weren't checked against measurements, and defect levels in a quenched cell's gap can inflate them. In 99 chalcogenide cells the electronic constant was a median 6% above that of a method in VASP, and the static one 9%. In cells 1, 2, 4 and 6, the program warned that the k-points may be too few for this response.", "electronic_dielectric_constant": 8.75, "static_dielectric_constant": 16.6, "mean_born_charges_e": {"Ga": 2.48, "Ge": 1.96, "Se": -1.9}}, "run_times": ["r²SCAN+rVV10 relaxation, perturbation theory with a field and Allen–Feldman sums in our DFT code, 6 runs (100 atoms): 2,133 to 3,634 s each on 16 vCPUs (AMD EPYC)."]}